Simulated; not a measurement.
{"formula": "CuAu7", "space_group": "Fm-3m", "property": "electric field gradients and quadrupole couplings", "method": {"name": "r²SCAN", "program": "dft", "known_error": "These runs use's own PAW data, which differ from the ground state's."}, "notes": ["The gradients are for atoms at rest. Vzz is the tensor's principal value of largest size. A coupling is the size of eQVzz/h, for the isotope's tabulated quadrupole moment Q (Stone, IAEA, INDC(NDS)-0833, 2021). A site's number counts its element's sites in the structure's order.", "Spin–orbit coupling is left out, which can move the gradients at and beside Au. In our tests it moved some heavy elements' by next to nothing, and Bi's in Bi₂Se₃ by over half."], "structure": {"cell": {"a": 8.146}, "sites": [["Cu", "4a", 0, 0, 0], ["Au", "4b", 0.5, 0.5, 0.5], ["Au", "24d", 0, 0.25, 0.25]], "relaxed_in": "r²SCAN", "starting_structure": "a calculated one from the Alexandria database"}, "values": {"sites": {"Cu": {"Vzz_1e21_V_per_m2": 0.0}, "Au1": {"Vzz_1e21_V_per_m2": 0.0}, "Au2": {"Vzz_1e21_V_per_m2": 5.43, "asymmetry": 0.02, "Vzz_axis": "along ⟨110⟩ (towards a neighbouring Cu)", "isotope": "197Au", "quadrupole_coupling_size_MHz": 71.8, "highest_NQR_line_MHz": 35.9}}}, "ground_state": {"method": "r²SCAN", "program": "dft", "energy_above_hull_meV_per_atom": 22, "magnetic_order": "none"}, "notes_on_the_results": {"notes": ["By Löwdin's projections in the DFT code, Au2's d orbitals hold 9.77 electrons, and dxy + dx²−y² − (dxz + dyz)/2 − dz² is −0.01, with z along the axis of Vzz. These counts move charge from anions to cations, so they compare only between sites with like neighbours, and to about 0.03 electron. A positive imbalance makes Vzz more positive, but uneven p orbitals, which aren't counted, often outweigh it.", "The gradient at Au2 is less sure than the known error says. Those of linear gold(I) were 11 to 38% too small, and those of square-planar gold(III) up to 1.9 mm/s off, most of all where the measured one is near zero."]}, "run_times": {"this_property": ["r²SCAN single point with electric field gradients (8 atoms, 14×14×14 k-mesh): 57 s on 4 vCPUs (Intel Xeon).", "r²SCAN single point with electric field gradients on a coarser k-mesh as a check (8 atoms, 11×11×11 k-mesh): 43 s on 4 vCPUs (Intel Xeon).", "r²SCAN single point (8 atoms, 9×9×9 k-mesh): 9 s on 4 vCPUs (AMD EPYC).", "Together these used 7.3 vCPU-minutes."]}}